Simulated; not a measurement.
{"formula": "Hf3Pd2Si3", "space_group": "Cmcm", "property": "plasma frequency and Fermi velocity", "method": {"name": "r²SCAN", "program": "The DFT code and BoltzTraP2 26.3.1", "known_error": "In our tests on 28 metals, its plasma frequencies missed the measured ones by 13% in the median and were mostly too high, most of all in the magnets Fe and FeSn, at 1.7 and 2.6 times the measured."}, "notes": ["BoltzTraP2 interpolated the bands from 380 irreducible k-points. The sums over the Fermi surface are at 300 K, without spin–orbit coupling. The plasma frequency is Drude's, unscreened. All electrons are taken to have one mean free path λ, which isn't calculated. Correlations that make electrons heavier are left out."], "structure": {"cell": {"a": 3.892, "b": 10.368, "c": 13.006}, "sites": [["Hf", "4c", 0, 0.1356, 0.25], ["Hf", "8f", 0, 0.4347, 0.1218], ["Pd", "8f", 0, 0.2764, 0.5849], ["Si", "4c", 0, 0.8447, 0.25], ["Si", "8f", 0, 0.0989, 0.042]], "relaxed_in": "r²SCAN", "starting_structure": "a calculated one from the Open Quantum Materials Database"}, "values": {"plasma_frequency_eV": 3.27, "rms_fermi_velocity_1e5_m_per_s": 4.43, "resistivity_times_mean_free_path_1e-16_ohm_m2": 21.7, "lowest_plasma_frequency_eV": 2.65, "highest_plasma_frequency_eV": 3.96, "resistivity_times_mean_free_path_along_best_axis_1e-16_ohm_m2": 15.7, "resistivity_times_mean_free_path_along_worst_axis_1e-16_ohm_m2": 30.8}, "ground_state": {"method": "r²SCAN", "program": "dft", "energy_above_hull_meV_per_atom": 35, "magnetic_order": "none"}, "notes_on_the_results": {"notes": ["The plasma frequency is 3.96 eV along b, 3.05 along c and 2.65 along a, with a root mean square of 3.27. On their own k-mesh, these sums have 0.34 states per eV and atom at the Fermi level.", "The resistivity times λ is 15.7 × 10⁻¹⁶ Ω m² along b, 23.8 along c and 30.8 along a, with a harmonic mean of 21.7."]}, "run_times": {"this_property": ["r²SCAN single point with band energies, 5 runs (16 atoms, 160 k-points): from 14 s (bands at 60 k-points) to 77 s (bands at 320 k-points) on 16 vCPUs (Intel Xeon), summing to 3.9 min.", "BoltzTraP2, band interpolation and Boltzmann transport, 3 runs (16 atoms, 8 bands): from 2 s (60 irreducible k-points) to 4 s (380 irreducible k-points) on 4 vCPUs (AMD EPYC), summing to 9 s.", "Together these used 63 vCPU-minutes."]}}